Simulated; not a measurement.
{"formula": "Y2TiO5", "space_group": "Pnma", "property": "orbital make-up of the electronic states", "method": {"name": "r²SCAN, with Löwdin's projections of the states", "program": "our DFT code", "known_error": "In our tests on 61 crystals, our DFT code and VASP agreed within 0.05 eV on a centre and 1 point on a share nine times in ten, but another choice of orbitals often changes a share by 10 to 60% of itself, and typically moves a centre by 0.1 eV, or by 0.3 for an early metal's d and 0.7 for a metal's p."}, "notes": ["Our DFT code projects the states on free atoms' orbitals, made orthogonal by Löwdin's method, and our own script averages over energy, so counts and shares are approximate.", "A shell's centre is the mean energy of the middle 80% of its filled states, over all its element's atoms, and its marks are the means around their 10% and 90% points. Its count includes its share of the bonds, so a formally empty shell has one too.", "What a shell has below the lowest energy that is counted, as in the 2s bands of N, O and F, is left out, so its count can be short.", "Energies are from the valence-band top, and states are counted down to −12 eV. A shell may have gaps between its marks, so its centre is a mean and needn't be a level. Weight in a distant band can pull a mark far out, and the centre too.", "The shares of the highest filled and the lowest empty state are means over any states that are degenerate with them. Those within 0.3 eV can differ, since a flatter band nearby can outweigh that state.", "The rest of the states lies in shells that aren't named, such as most elements' outer s, or in no orbital, as between the atoms. Most metals' empty p shells aren't projected on, so their neighbours' counts and shares take in part of that weight.", "The d shell of Y is wide enough to take in part of the neighbours' states, so its weight in the filled states can be too high.", "The remaining notes are on the crystal's structure and ground state.", "In a wide-gap oxide of Ti, V, Nb, Ta, Mo or W, the gap in r²SCAN is typically 0 to 15% below the measured edge of absorption, by our tests."], "values": {"filled_shells": {"Y 4d": {"electrons_per_atom": 1.1, "centre_eV": -2.37, "lower_mark_eV": -3.7, "upper_mark_eV": -0.8}, "Ti 3d": {"electrons_per_atom": 2.0, "centre_eV": -2.99, "lower_mark_eV": -3.9, "upper_mark_eV": -1.5}, "O 2p": {"electrons_per_atom": 4.9, "centre_eV": -1.9, "lower_mark_eV": -3.6, "upper_mark_eV": -0.4}}, "shares_within_0.3_eV_of_the_valence_band_top_percent": {"O 2p": 94, "Y 4d": 3, "Ti 3d": 1, "the rest": 2}, "shares_within_0.3_eV_of_the_conduction_band_bottom_percent": {"Ti 3d": 86, "O 2p": 9, "Y 4d": 5, "the rest": 1}, "shares_of_the_highest_filled_state_percent": {"O 2p": 94, "Y 4d": 4, "the rest": 1}, "shares_of_the_lowest_empty_state_percent": {"Ti 3d": 87, "Y 4d": 6, "O 2p": 6}}, "structure": {"cell": {"a": 10.342, "b": 3.687, "c": 11.242}, "sites": [["Y", "4c", 0.1157, 0.25, 0.2231], ["Y", "4c", 0.1362, 0.25, 0.5564], ["Ti", "4c", 0.1737, 0.25, 0.8809], ["O", "4c", 0.0065, 0.25, 0.8459], ["O", "4c", 0.2249, 0.25, 0.043], ["O", "4c", 0.2561, 0.25, 0.7299], ["O", "4c", 0.2652, 0.25, 0.3837], ["O", "4c", 0.4944, 0.25, 0.1052]], "relaxed_in": "r²SCAN", "starting_structure": "a calculated one from the Materials Project"}, "ground_state": {"method": "r²SCAN", "program": "our DFT code", "energy_above_hull_meV_per_atom": 0, "magnetic_order": "none"}, "run_times": {"this_property": ["Our DFT code, r²SCAN single point with density of states (32 atoms, 63 k-points, 450-point k-mesh for the density of states): 62 s on 16 vCPUs (AMD EPYC)."]}}